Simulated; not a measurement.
{"formula": "Mg2VCo5B2", "space_group": "P4/mbm", "property": "relaxed structure and formation energy", "method": {"name": "r²SCAN", "program": "dft", "known_error": "On magnetic metals in our tests, it missed measured formation enthalpies by 0.08 eV per atom and volumes by 2% on average. Its competing phases and elements may have used any of our builds. Put on one zero, their energies agreed within 0.13 meV per atom in nine of ten, but about one magnetic run in fifty ended in another state."}, "notes": ["A learned potential took the relaxation's first steps, and DFT finished it. No distortion of lower symmetry was looked for, except any that an order of spins or orbitals brings, so the crystal may be unstable against one.", "The hull is built from a list of measured and predicted phases of these elements, in the same method. Most of those were relaxed by a learned potential and then loosely by DFT, which in a few left the potential's cell as it was.", "In our tests the cohesive energies of 22 transition metals missed by 0.4 eV per atom on average, and a compound carries its elements' errors in proportion.", "The states at the Fermi level are averaged over about 0.1 eV.", "A label such as Co1 counts that element's sites, in the structure's order.", "Our list of phases has no other structure of this formula, so none was compared.", "r²SCAN puts the magnetic metals Cr, Fe and Co too low in energy beside many of their compounds, so one that has been made can seem unstable, most of all where that element is among its competing phases. In our tests, the formation energies of CoSb, Co₂P, Zr₂Co, HfCo₂, FeGe, FeSi and Cr₃Si lay about 0.1 to 0.2 eV per atom above measured ones, but those of Pt's alloys with Cr or Fe (CrPt₃, FePt, FePt₃ and Fe₃Pt) lay about as far below."], "caution": "Some of these results are doubtful; see the notes after them.", "values": {"formation_energy_eV_per_atom": -0.142, "energy_above_hull_meV_per_atom": 107, "cohesive_energy_eV_per_atom": 4.55, "band_gap_eV": 0.0, "states_at_fermi_level_per_eV_per_atom": 0.25, "unenhanced_sommerfeld_coefficient_mJ_per_K2_per_mol_of_atoms": 0.59, "density_g_per_cm3": 6.57, "volume_Å3_per_atom": 10.51, "magnetic_order": "ferrimagnetic", "kind_of_order_is_decided_in_this_method": false, "net_moment_μB_per_formula_unit": 0.1, "dimensions_of_bonding": 3, "is_polar": false, "nearest_neighbours_Å": {"Co–B": 2.04, "V–Co": 2.41, "Mg–B": 2.49}, "neighbours": {"Mg": "3 B (1 at 2.49 and 2 at 2.62 Å), 10 Co (2 at 2.58, 4 at 2.64 and 4 at 2.71 Å) and 2 Mg at 2.80 Å", "V": "8 Co at 2.41 Å and 2 V at 2.80 Å", "Co1": "4 B at 2.04 Å, 6 Co (4 at 2.53 and 2 at 2.80 Å) and 4 Mg at 2.58 Å", "Co2": "2 B at 2.04 Å (87° apart), 2 V at 2.41 Å, 6 Co at 2.53 to 2.80 Å and 4 Mg (2 at 2.64 and 2 at 2.71 Å)", "B": "6 Co at 2.04 Å and 3 Mg (1 at 2.49 and 2 at 2.62 Å)"}, "shortest_distances_of_other_pairs_Å": {"Mg–V": 3.19}, "lowest_mixture_of_other_formulas": [{"formula": "Co", "share_of_atoms": 0.433}, {"formula": "V3B4", "space_group": "P-4m2", "share_of_atoms": 0.233, "formation_energy_eV_per_atom": -0.882, "structure_is_from": "our own calculations"}, {"formula": "MgCoB", "space_group": "P2_1/c", "share_of_atoms": 0.2, "formation_energy_eV_per_atom": -0.212, "structure_is_from": "our own calculations"}, {"formula": "Mg", "share_of_atoms": 0.133}], "energy_above_that_mixture_meV_per_atom": 107}, "structure": {"cell": {"a": 8.664, "c": 2.802}, "sites": [["Mg", "4g", 0.1765, 0.6765, 0], ["V", "2a", 0, 0, 0], ["Co", "2c", 0, 0.5, 0.5], ["Co", "8j", 0.0683, 0.2164, 0.5], ["B", "4g", 0.3795, 0.8795, 0]], "relaxed_in": "r²SCAN", "before_relaxation": {"source": "a calculated one from the Alexandria database", "space_group": "P4/mbm", "cell": {"a": 8.742, "c": 2.811}, "sites": [["Mg", "4g", 0.1766, 0.6766, 0], ["V", "2a", 0, 0, 0], ["Co", "2c", 0, 0.5, 0.5], ["Co", "8j", 0.0683, 0.2164, 0.5], ["B", "4g", 0.3795, 0.8795, 0]]}}, "notes_on_the_results": {"notes": ["Another order lies about as low in the rougher runs, and the net moment is small, so the kind of order isn't decided.", "The formation energy is relative to hcp Mg, bcc V, ferromagnetic fcc Co (lower in r²SCAN than its usual form) and α-rhombohedral B.", "DFT often gives a metal weak moments that the real one lacks, so this one's may not be real.", "It has no gap, as the valence and conduction bands overlap, by at least 0.44 eV."]}, "run_times": {"relaxation_and_ground_state": ["The learned potential PET-OMat, first guess at the structure, which DFT may not use (20 atoms): 9 s on 4 vCPUs (AMD EPYC).", "r²SCAN single point, 4 runs (20 atoms): from 14 s (144 k-points, light settings) to 46 s (144 k-points, spin-polarised, light settings) on 4 vCPUs (Intel Xeon), summing to 2.0 min.", "r²SCAN single point, 75 runs (20 atoms, spin-polarised): from 6 s to 2.7 min (both of those: 144 k-points, light settings) on 16 vCPUs, summing to 52 min.", "r²SCAN relaxation, 4 runs (20 atoms, spin-polarised): from 67 s (384 k-points, 4 steps) to 2.9 min (384 k-points, 5 steps) on 16 vCPUs, summing to 7.0 min.", "r²SCAN single point, 6 runs (spin-polarised, light settings): from 39 s (40 atoms, 72 k-points) to 2.5 min (20 atoms, 144 k-points) on 16 vCPUs, summing to 7.0 min.", "r²SCAN single point with band energies, 3 runs (20 atoms, 384 k-points, spin-polarised): from 82 s (bands at 296 k-points) to 2.7 min (bands at 45 k-points) on 16 vCPUs, summing to 5.5 min.", "Together these used 19 vCPU-hours."]}}